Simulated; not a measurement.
{"formula": "CrPuO6", "space_group": "C2", "property": "magnetic ordering temperature, exchange couplings and magnons", "method": {"name": "r²SCAN+rVV10 fit to collinear orders' energies, with a classical Monte Carlo", "program": "The DFT code and UppASD 6.0.2", "known_error": "Our tests had too few crystals with such spins to give its error."}, "notes": ["These values belong to the calculated collinear order, which may well not be the real one, and another order would have others.", "The couplings are from the energies of collinear orders, with the relaxed crystal held. 20 runs were made, in cells of up to 32 atoms. The k-meshes have 24 to 54 points.", "The Curie–Weiss temperature is much rougher than an ordering temperature, and can have the wrong sign where couplings compete.", "With the same couplings, quantum spins S would have mean-field and Curie–Weiss temperatures (S + 1)/S times as large as these classical ones.", "The remaining notes are on the crystal's structure and ground state.", "A partly filled 5f shell has several states in r²SCAN, and a calculation can end in one that is up to 0.1 eV per atom above the lowest, with another gap and another ranking of the magnetic orders.", "r²SCAN puts the filled 5f levels of plutonium too high and the empty ones too low, so the real gap may be much wider than r²SCAN's, as it was by 1.5 to 2 eV in our tests of three dioxides.", "r²SCAN+rVV10 can choose the wrong magnetic order, or give one to a crystal that really has none."], "caution": "The crystal's structure or ground state is in some doubt; see the notes after the results.", "values": {"curie_temperature_K": null}, "structure": {"cell": {"a": 4.42, "b": 11.696, "c": 4.233, "beta": 95.34}, "sites": [["Cr", "2a", 0, 0, 0], ["Pu", "2a", 0, 0.7381, 0], ["O", "4c", 0.1981, 0.9094, 0.2296], ["O", "4c", 0.2265, 0.0805, 0.805], ["O", "4c", 0.2595, 0.7402, 0.714]], "relaxed_in": "r²SCAN+rVV10", "starting_structure": "a calculated one from the Alexandria database"}, "ground_state": {"method": "r²SCAN+rVV10", "program": "dft", "energy_above_hull_meV_per_atom": 42, "magnetic_order": "ferromagnetic", "kind_of_order_is_decided_in_this_method": false}, "notes_on_the_results": {"notes": ["Because of the f moments of Pu, none of the figures below is given as a value.", "They are fitted to E = −Σ J e·e over pairs of unit vectors, so a positive J favours parallel spins. There are 7 couplings, out to 7.7 Å, which take in those of longer bonds. Of the couplings, 1 is too small to tell from none, and taken as none. The fit misses the energies by 0.00 meV per spin, where those energies span 1.4 meV per spin. The spins are Pu 2.0 μB, by the orders' net moments. Spin–orbit coupling is left out, and the functional describes the f moments of Pu badly, so what follows may be far from the truth.", "The chief couplings in meV, each with the first atom's number of such neighbours: Pu–Pu +0.25 (2 at 4.23 Å), +0.25 (2 at 4.42 Å), −0.01 (2 at 5.83 Å), +0.19 (4 at 6.25 Å), −0.03 (2 at 6.40 Å), 0.00 (4 at 7.43 Å).", "All of one atom's couplings add up to: Pu +1.66 meV.", "In the model this order is stable against every small turn, so no spiral, canting or other order lies lower.", "In a classical Monte Carlo (UppASD) it orders at 4.7 K, against 6.4 K in mean field. The Curie–Weiss temperature is +6.4 K for these classical spins.", "Magnons, by UppASD's linear spin-wave theory without anisotropy: their band is 2.9 meV wide, and the stiffness D of ħω = Dq² is 6.5 meV Å², the geometric mean of three principal values that run from 3.7 to 13. That is an exchange stiffness A of 0.05 pJ/m.", "The remaining notes are on the crystal's structure and ground state.", "The crystal lies 42 meV per atom above another structure of this formula, one from our own calculations in space group P-1.", "The ground state's moments on plutonium are the spins alone, without the orbital moments that spin–orbit coupling brings. The real moments on plutonium, and their order, may be quite different, or they may vanish.", "The magnetic order is undecided, since the lowest states are too close to rank with confidence."]}, "run_times": {"this_property": ["r²SCAN+rVV10 single point, 6 runs (16 atoms, spin-polarised): from 93 s to 2.4 min (both of those: 45 k-points) on 4 vCPUs (Intel Xeon), summing to 11 min.", "r²SCAN+rVV10 single point, 14 runs (spin-polarised): from 48 s (16 atoms, 48 k-points) to 2.9 min (32 atoms, 24 k-points) on 16 vCPUs (Intel Xeon), summing to 25 min.", "UppASD, classical Heisenberg Monte Carlo temperature scan with the model's ground state and spin waves (1 spin and 8 couplings per cell, supercells of some thousands of spins): 14 s on 16 vCPUs (Intel Xeon).", "Together these used 7.5 vCPU-hours."]}}